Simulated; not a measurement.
{"formula": "Mg2CoH5", "space_group": "P4/nmm", "property": "band gap", "method": {"name": "HSE06, without phonons or spin–orbit coupling, but for the values that name the coupling", "program": "dft", "known_error": "In our tests on eight compounds of Cr, Fe, Co or Ni without moments, HSE06's gap was always wider than the measured one, by 0.5 to 2.3 eV, about as much as it lay above plain r²SCAN's."}, "notes": ["If this gap lies between the filled and the empty d levels of Co, HSE06 may overstate it, since in pyrite it sets such levels over 1 eV farther apart than GW does (Zhang and Jiang, 2021, Front. Chem. 9, 747972)."], "structure": {"origin_choice": 2, "cell": {"a": 4.415, "c": 6.542}, "sites": [["Mg", "2a", 0.75, 0.25, 0], ["Mg", "2b", 0.75, 0.25, 0.5], ["Co", "2c", 0.25, 0.25, 0.2422], ["H", "2c", 0.25, 0.25, 0.0062], ["H", "8j", 0.0092, 0.0092, 0.2704]], "relaxed_in": "r²SCAN", "starting_structure": "a calculated one from the Materials Project"}, "values": {"band_gap_eV": 1.32, "gap_type": "indirect", "valence_top_at": "Γ", "conduction_bottom_at": "M", "least_direct_gap_eV": 2.58, "least_direct_gap_at": "Z", "band_gap_with_spin_orbit_eV": 1.32}, "measured": ["Measured: band gap 2.0 eV (empty Mg p-states to valence band edge, X-ray absorption and emission)."], "ground_state": {"method": "r²SCAN", "program": "dft", "energy_above_hull_meV_per_atom": 0, "band_gap_eV": 0.39, "magnetic_order": "none"}, "notes_on_the_results": {"notes": ["Spin–orbit coupling doesn't change the gap in r²SCAN on this structure, and so is taken not to change HSE06's."]}, "run_times": {"this_property": ["HSE06 single point with band energies (16 atoms, 108 k-points, bands at 2 k-points): 16 s on 16 vCPUs (AMD EPYC).", "r²SCAN+SOC single point with band energies (16 atoms, 108 k-points, with a search for the band edges over many further k-points): 6 s on 16 vCPUs (AMD EPYC).", "Together these used 5.9 vCPU-minutes.", "Of these, the runs added for a study of the band edges with spin–orbit coupling (methods run: r²SCAN+SOC) used 96 vCPU-seconds.", "A calculation may also rest on runs that weren't added for it."]}}